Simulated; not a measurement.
{"formula": "InVO4", "space_group": "P2/c", "property": "Seebeck coefficient against doping and temperature", "of": {"carriers": "electrons"}, "method": {"name": "Boltzmann equation at a constant relaxation time, on r²SCAN's bands with spin–orbit coupling", "program": "The DFT code and BoltzTraP2 26.3.1"}, "notes": ["BoltzTraP2 interpolated the bands from 312 k-points that symmetry leaves distinct, and misses further points near the edges by about 1 meV.", "Each mass is that of one parabolic band with as many electrons and the same conductivity or Seebeck coefficient.", "The values without an axis are for grains of all orientations side by side. In so low a symmetry the axes are the conductivity's principal ones, which are found anew at each doping and temperature.", "While one sign of carrier conducts, the coefficient depends on how the relaxation time changes with energy, and not on its length. The second set of values has scattering in proportion to the density of states, which in doped crystals missed measurements by more, nearly always falling short, and sometimes had the wrong sign.", "Doping only moves the Fermi level in the static crystal's bands, which is crude at 10²¹ per cm³. Phonon drag and polarons are left out, and whether the crystal can be so doped or so heated isn't calculated.", "The remaining notes are on the crystal's structure and ground state.", "A real form can lie above another if it is made at high pressure or temperature. DFT can also misrank two forms, as r²SCAN puts rutile above anatase, and hcp Co above bcc.", "The gap in r²SCAN is typically 20 to 30% too narrow, by our tests."], "caution": "Some of these results are doubtful; see the notes after them.", "structure": {"cell": {"a": 4.737, "b": 5.632, "c": 4.942, "beta": 92.15}, "sites": [["In", "2e", 0, 0.2005, 0.25], ["V", "2f", 0.5, 0.6809, 0.25], ["O", "4g", 0.2515, 0.1235, 0.611], ["O", "4g", 0.2897, 0.4032, 0.0441]], "relaxed_in": "r²SCAN", "starting_structure": "a calculated one from the Materials Project"}, "values": {"net_doping_per_cm3": [1e+18, 1e+19, 1e+20, 1e+21], "seebeck_coefficient_microvolt_per_K": {"300 K": [-657, -459, -263, -95], "600 K": [-742, -544, -347, -162], "900 K": [-788, -590, -392, -199]}, "seebeck_coefficient_with_scattering_by_density_of_states_microvolt_per_K": {"300 K": [-615, -417, -224, -58], "600 K": [-691, -493, -296, -109], "900 K": [-737, -538, -340, -148]}, "seebeck_coefficient_by_axis_microvolt_per_K": {"best conducting": {"300 K": [-648, -450, -254, -83], "600 K": [-727, -529, -332, -149], "900 K": [-776, -578, -380, -191]}, "second": {"300 K": [-653, -455, -260, -94], "600 K": [-737, -539, -342, -156], "900 K": [-780, -582, -384, -190]}, "third": {"300 K": [-712, -514, -315, -130], "600 K": [-795, -596, -398, -199], "900 K": [-826, -628, -429, -226]}}, "conductivity_over_relaxation_time_1e18_per_ohm_m_s": {"300 K": [0.011, 0.11, 1.1, 9.9], "600 K": [0.0096, 0.096, 0.95, 8.9], "900 K": [0.0082, 0.082, 0.82, 7.6]}, "conductivity_over_relaxation_time_by_axis_1e18_per_ohm_m_s": {"best conducting": {"300 K": [0.017, 0.17, 1.7, 14], "600 K": [0.014, 0.14, 1.3, 12], "900 K": [0.011, 0.11, 1.1, 9.8]}, "second": {"300 K": [0.012, 0.12, 1.2, 11], "600 K": [0.01, 0.1, 1.0, 9.4], "900 K": [0.0086, 0.086, 0.85, 7.9]}, "third": {"300 K": [0.0035, 0.035, 0.37, 5.0], "600 K": [0.0049, 0.049, 0.49, 5.4], "900 K": [0.0051, 0.051, 0.52, 5.2]}}, "undoped_seebeck_coefficient_microvolt_per_K": {"900 K": 95}, "undoped_seebeck_coefficient_with_scattering_by_density_of_states_microvolt_per_K": {"900 K": 140}, "undoped_seebeck_coefficient_by_axis_microvolt_per_K": {"best conducting": {"900 K": 330}, "second": {"900 K": 205}, "third": {"900 K": -553}}, "undoped_conductivity_over_relaxation_time_1e18_per_ohm_m_s": {"900 K": 4.9e-05}, "undoped_conductivity_over_relaxation_time_by_axis_1e18_per_ohm_m_s": {"best conducting": {"900 K": 7.2e-05}, "second": {"900 K": 4.2e-05}, "third": {"900 K": 3.3e-05}}, "undoped_carriers_of_each_sign_per_cm3": {"900 K": 2800000000000000.0}, "fermi_level_above_the_conduction_band_bottom_eV": {"300 K": [-0.14, -0.08, -0.01, 0.09], "600 K": [-0.33, -0.21, -0.08, 0.06], "900 K": [-0.54, -0.36, -0.18, 0.02]}, "conductivity_mass_in_electron_masses": {"300 K": [2.6, 2.6, 2.6, 2.8], "600 K": [2.9, 2.9, 3.0, 3.2], "900 K": [3.4, 3.4, 3.5, 3.7]}, "seebeck_mass_in_electron_masses": {"300 K": [3.6, 3.5, 3.5, 3.4], "600 K": [3.4, 3.4, 3.4, 3.4], "900 K": [3.3, 3.3, 3.3, 3.2]}, "highest_power_factor_over_relaxation_time_1e10_W_per_m_K2_s": {"300 K": 9.9, "600 K": 23, "900 K": 30}, "doping_at_that_power_factor_per_cm3": {"300 K": 4e+20, "600 K": 1e+21, "900 K": 1e+21}, "seebeck_coefficient_at_that_power_factor_microvolt_per_K": {"300 K": -146, "600 K": -162, "900 K": -199}, "gap_of_these_bands_eV": 1.98}, "ground_state": {"method": "r²SCAN", "program": "dft", "energy_above_hull_meV_per_atom": 57, "magnetic_order": "none"}, "notes_on_the_results": {"notes": ["The bands have a gap of 1.98 eV, against a gap of 1.98 eV without spin–orbit coupling.", "Within 0.3 eV of their bottom, the conduction bands have minima at the zone-boundary point k = (0, 0.5, 0) (one valley). Here k is in the reciprocal axes of the conventional cell. Valleys with a barrier of under 15 meV between them count as one.", "The undoped values hang on the gap, and the coefficient above all on the assumption that electrons and holes have the same relaxation time. At 900 K they hold only for a perfect crystal, since a real one's defects can outnumber so few carriers. At 900 K the coefficient can be tens of μV/K off, since the sums count no state over 18 kT from the Fermi level. At 300 and 600 K the gap is too wide for the sums to give them.", "The highest power factor is sought among the dopings of 10¹⁷ to 10²¹ per cm³ that give the coefficient the carriers' own sign, and leave the Fermi level within 0.5 eV of the gap. At 600 and 900 K it is still rising at one of those limits.", "The remaining notes are on the crystal's structure and ground state.", "The crystal lies 57 meV per atom above another structure of this formula, a measured one (COD 2106117) in space group Cmcm."], "on_the_method": {"known_error": "In our only tests with gaps over 1 eV in r²SCAN, on three oxides and TiCoSb, whose gaps reach 2.2 eV, it fell short of all 14 measured coefficients, typically by a third."}}, "run_times": {"this_property": ["r²SCAN+SOC single point with band energies, 3 runs (12 atoms, 72 k-points): from 9 s (bands at 12 k-points) to 29 s (bands at 235 k-points) on 16 vCPUs (AMD EPYC), summing to 54 s.", "BoltzTraP2, band interpolation and Boltzmann transport (12 atoms, 13 bands, 312 irreducible k-points): 8 s on 4 vCPUs (Intel Xeon).", "BoltzTraP2, band interpolation and search for valleys (12 atoms, 13 bands, 312 irreducible k-points): 4 s on 4 vCPUs (Intel Xeon).", "Together these used 15 vCPU-minutes."]}}